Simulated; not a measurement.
{"formula": "CsCeAgS3", "space_group": "Cmcm", "property": "electric field gradients and quadrupole couplings", "method": {"name": "r²SCAN+rVV10", "program": "dft", "known_error": "In our tests on 74 crystals, 83 quadrupole couplings of various elements lay typically 10% from the measured ones, and within 25% four times in five, though small ones can be far off."}, "notes": ["The gradients are for atoms at rest. Vzz is the tensor's principal value of largest size. A coupling is the size of eQVzz/h, for the isotope's tabulated quadrupole moment Q (Stone, IAEA, INDC(NDS)-0833, 2021). A site's number counts its element's sites in the structure's order.", "Spin–orbit coupling is left out, which can move the gradients at and beside Ce. In our tests it moved some heavy elements' by next to nothing, and Bi's in Bi₂Se₃ by over half.", "The remaining notes are on the crystal's structure and ground state.", "r²SCAN leaves the 4f electron of trivalent Ce at the Fermi level, which can make an insulator a metal. A partly filled 4f shell has several states in r²SCAN, and a calculation can end in one that is up to 0.1 eV per atom above the lowest.", "r²SCAN+rVV10 puts Cu's and Ag's filled d levels too high, so such a compound's gap is typically 0.6 to 1.1 eV too narrow, and can close."], "caution": "Some of these results are doubtful; see the notes after them.", "values": {"sites": {"Cs": {"Vzz_1e21_V_per_m2": 6.77, "asymmetry": 0.14, "isotope": "133Cs", "quadrupole_coupling_size_MHz": 0.562, "highest_NQR_line_MHz": 0.12}, "Ag": {"Vzz_1e21_V_per_m2": -3.62, "asymmetry": 0.56}, "Ce": {"Vzz_1e21_V_per_m2": 7.76, "asymmetry": 0.84}, "S1": {"Vzz_1e21_V_per_m2": 3.5, "asymmetry": 0.98, "isotope": "33S", "quadrupole_coupling_size_MHz": 5.87, "highest_NQR_line_MHz": 3.38}, "S2": {"Vzz_1e21_V_per_m2": 4.73, "asymmetry": 0.01, "Vzz_axis": "towards a neighbouring Ag", "isotope": "33S", "quadrupole_coupling_size_MHz": 7.93, "highest_NQR_line_MHz": 3.97}}}, "structure": {"cell": {"a": 4.149, "b": 15.026, "c": 10.567}, "sites": [["Cs", "4c", 0, 0.2589, 0.25], ["Ag", "4c", 0, 0.5428, 0.25], ["Ce", "4a", 0, 0, 0], ["S", "4c", 0, 0.9446, 0.25], ["S", "8f", 0, 0.3824, 0.5408]], "relaxed_in": "r²SCAN+rVV10", "starting_structure": "a calculated one, made by putting other elements into a structure from the Materials Project or the Crystallography Open Database and relaxing it with the learned potential PET-OMat"}, "ground_state": {"method": "r²SCAN+rVV10", "program": "dft", "energy_above_hull_meV_per_atom": 0, "magnetic_order": "none"}, "notes_on_the_results": {"notes": ["By Löwdin's projections, S1's p orbital along the axis of Vzz holds 1.56 electrons, and the two across it 1.56 each on average; S2's p orbital along the axis of Vzz holds 1.53 electrons, and the two across it 1.55 each on average. These counts move charge from anions to cations, so they compare only between sites with like neighbours, and to about 0.03 electron. In our tests an imbalance of under 0.2 electron followed the gradient poorly.", "Where the asymmetry is near 1, Vzz's sign and axis say little.", "The remaining notes are on the crystal's structure and ground state.", "Its Ce comes out tetravalent, with no moment, which is doubtful in a compound without N, O, F or Cl: in our tests Ce was trivalent in all 30 such compounds that had a gap and a measured structure, though most of their formulas ask for that. So the real crystal, if it exists, may have moments on Ce, and then a narrower gap or none, whatever the method's usual error."]}, "run_times": {"this_property": ["r²SCAN+rVV10 single point with electric field gradients (12 atoms, 120 k-points): 84 s on 4 vCPUs (Intel Xeon).", "r²SCAN+rVV10 single point (12 atoms, 120 k-points): 85 s on 4 vCPUs (Intel Xeon).", "Together these used 11 vCPU-minutes."]}}